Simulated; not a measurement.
{"formula": "In2Te5", "space_group": "C2/c", "property": "electric field gradients and quadrupole couplings", "method": {"name": "r²SCAN+rVV10", "program": "dft", "known_error": "In our tests on 74 crystals, 83 quadrupole couplings of various elements lay typically 10% from the measured ones, and within 25% four times in five, though small ones can be far off."}, "notes": ["The gradients are for atoms at rest. Vzz is the tensor's principal value of largest size. A coupling is the size of eQVzz/h, for the isotope's tabulated quadrupole moment Q (Stone, IAEA, INDC(NDS)-0833, 2021). A site's number counts its element's sites in the structure's order.", "Spin–orbit coupling is left out, which can move the gradients at and beside In and Te. In our tests it moved some heavy elements' by next to nothing, and Bi's in Bi₂Se₃ by over half.", "The remaining notes are on the crystal's structure and ground state.", "Without spin–orbit coupling, a narrow gap in r²SCAN+rVV10 of a compound of Sb, Te, Hg or Tl can be too wide as well as too narrow."], "caution": "Some of these results are doubtful; see the notes after them.", "structure": {"cell": {"a": 16.639, "b": 4.333, "c": 41.328, "beta": 100}, "sites": [["In", "8f", 0.0067, 0.0285, 0.4441], ["In", "8f", 0.1357, 0.4711, 0.6112], ["In", "8f", 0.2027, 0.4279, 0.7789], ["Te", "4e", 0, 0.0925, 0.25], ["Te", "8f", 0.038, 0.0277, 0.1264], ["Te", "8f", 0.0572, 0.4604, 0.8012], ["Te", "8f", 0.0907, 0.4727, 0.5405], ["Te", "8f", 0.1708, 0.0058, 0.4691], ["Te", "8f", 0.1854, 0.4306, 0.7081], ["Te", "8f", 0.1856, 0.4579, 0.9187], ["Te", "8f", 0.1984, 0.0061, 0.3679]], "relaxed_in": "r²SCAN+rVV10", "starting_structure": "a calculated one from the Alexandria database"}, "values": {"sites": {"In1": {"Vzz_1e21_V_per_m2": -7.62, "asymmetry": 0.32, "Vzz_axis": "towards a neighbouring Te", "isotope": "115In", "quadrupole_coupling_size_MHz": 142, "highest_NQR_line_MHz": 23.5}, "In2": {"Vzz_1e21_V_per_m2": -8.19, "asymmetry": 0.42, "Vzz_axis": "towards a neighbouring Te", "isotope": "115In", "quadrupole_coupling_size_MHz": 153, "highest_NQR_line_MHz": 25.1}, "In3": {"Vzz_1e21_V_per_m2": -8.98, "asymmetry": 0.42, "Vzz_axis": "towards a neighbouring Te", "isotope": "115In", "quadrupole_coupling_size_MHz": 168, "highest_NQR_line_MHz": 27.5}, "Te1": {"Vzz_1e21_V_per_m2": -95.8, "asymmetry": 0.07}, "Te2": {"Vzz_1e21_V_per_m2": -6.89, "asymmetry": 0.87}, "Te3": {"Vzz_1e21_V_per_m2": -31.8, "asymmetry": 0.44}, "Te4": {"Vzz_1e21_V_per_m2": 7.2, "asymmetry": 0.7}, "Te5": {"Vzz_1e21_V_per_m2": -23.6, "asymmetry": 0.36}, "Te6": {"Vzz_1e21_V_per_m2": -8.42, "asymmetry": 0.65}, "Te7": {"Vzz_1e21_V_per_m2": -99.1, "asymmetry": 0.03}, "Te8": {"Vzz_1e21_V_per_m2": -23.0, "asymmetry": 0.41}}}, "ground_state": {"method": "r²SCAN+rVV10", "program": "dft", "energy_above_hull_meV_per_atom": 0, "magnetic_order": "none"}, "notes_on_the_results": {"notes": ["By Löwdin's projections, In1's p orbital along the axis of Vzz holds 0.60 electrons, and the two across it 0.56 each on average; In2's p orbital along the axis of Vzz holds 0.61 electrons, and the two across it 0.55 each on average; In3's p orbital along the axis of Vzz holds 0.61 electrons, and the two across it 0.55 each on average. These counts move charge from anions to cations, so they compare only between sites with like neighbours, and to about 0.03 electron. In our tests an imbalance of under 0.2 electron followed the gradient poorly.", "Where the asymmetry is near 1, Vzz's sign and axis say little."]}, "run_times": {"this_property": ["r²SCAN+rVV10 single point with electric field gradients (42 atoms, 40 k-points): 2.0 min on 16 vCPUs (Intel Xeon).", "r²SCAN+rVV10 single point (42 atoms, 40 k-points): 3.6 min on 16 vCPUs (Intel Xeon).", "Together these used 90 vCPU-minutes."]}}